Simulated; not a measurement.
{"material": "Au₃Zn with Ag on 10 of 24 Au sites and Bi on 1 of 8 Zn sites", "family": "alloyed compounds of solder joints and wire bonds", "design": {"compound": "Au3Zn", "pad_additive": "Ag", "pad_percent": 40, "solder_additive": "Bi", "solder_percent": 10}, "formula": "Au14Ag10Zn7Bi", "started_from": "a measured structure of the plain compound (Iwasaki, Journal of the Physical Society of Japan, 1962; Crystallography Open Database 1510519)", "space_group_of_that_start": "I4_1/acd", "method": "r²SCAN, at 0 K, with the cell and atoms relaxed and without spin–orbit coupling", "check_against_measurements": {"summary": "For plain compounds the change of volume passed its check against diffraction, where differences between two missed by 1.6 percentage points (root mean square, 106 crystals), or 2.1 for those of Fe and Co (19). So did an additive's effect on it in alloys without Fe or Co, missing by 0.8 in 10 series. The heat was compared with calorimetry on 52 crystals, and on 11 additions, whose effects it missed by 3.7 kJ for each mole of atoms, against a bar of 2.5, and the energy above rivals is unchecked.", "properties": {"change of volume": {"bar": "missed, with an error in an additive's effect of 1.01 percentage points in alloys with Fe or Co, the only ones that missed, against a bar of 1 and 1.7 for predicting no change", "least_change_taken_as_resolved": "2.2 percentage points"}, "heat of reaction": {"bar": "missed, with an error in a change of 11 kJ for each mole of atoms, against a bar of 8 and 27 for predicting no change", "least_change_taken_as_resolved": "11.1 kJ/mol of atoms"}}}, "warnings": "The compound is in the lowest of the ordered structures that were tried, which isn't always the one that is known, and it may form only when hot or under pressure. Most measured compounds of Cu, Ni, Fe and Co give out more heat than is calculated, so a positive heat needn't mean that one doesn't form. The rivals are the elements and a list of binary compounds, calculated in the same way, with no solid solutions or ternary compounds. Phonons aren't tested.", "volume_change_on_forming_from_the_solid_elements_percent": -0.39, "heat_of_formation_kJ_per_mole_of_atoms": -9.09, "energy_above_its_rivals_kJ_per_mole_of_atoms": 1.92, "rivals_lowest_mixture_by_shares_of_the_atoms": {"Ag": 0.312, "Bi": 0.031, "Au3Zn": 0.438, "AuZn": 0.219}, "largest_move_of_an_atom_on_relaxing_angstrom": 1.31, "largest_strain_of_the_cells_shape_percent": 9.3, "passes_the_test_of_stability": false, "test_of_stability": "On relaxing, no atom moves by over 0.6 Å and the cell's shape strains by at most 12%. The crystal also lies at most 5 kJ for each mole of atoms above its rivals, or, if the compound without additives already lies above its own rivals, at most 5 kJ more than that.", "volume_cubic_angstrom_per_atom": 17.316, "density_g_per_cm3": 13.494, "structure_before_relaxing": {"cell_angstrom": [[5.7058, 0.0, 0.0], [0.0, 5.7058, 0.0], [-2.8529, -2.8529, 17.0583]], "symbols": ["Au", "Au", "Au", "Au", "Au", "Au", "Au", "Au", "Ag", "Au", "Ag", "Au", "Ag", "Au", "Ag", "Au", "Ag", "Ag", "Ag", "Ag", "Au", "Ag", "Au", "Ag", "Zn", "Zn", "Bi", "Zn", "Zn", "Zn", "Zn", "Zn"], "fractional_positions": [[0.558, 0.558, 0.116], [0.692, 0.192, 0.384], [0.808, 0.308, 0.616], [0.442, 0.442, 0.884], [0.192, 0.692, 0.384], [0.058, 0.058, 0.116], [0.942, 0.942, 0.884], [0.308, 0.808, 0.616], [0.875, 0.375, 0.25], [0.375, 0.375, 0.25], [0.625, 0.125, 0.75], [0.625, 0.625, 0.75], [0.375, 0.875, 0.25], [0.875, 0.875, 0.25], [0.125, 0.625, 0.75], [0.125, 0.125, 0.75], [0.56, 0.56, 0.5], [0.69, 0.19, 0.0], [0.81, 0.69, 0.0], [0.44, 0.06, 0.5], [0.94, 0.94, 0.5], [0.31, 0.81, 0.0], [0.19, 0.31, -0.0], [0.06, 0.44, 0.5], [0.818, 0.818, 0.636], [0.432, 0.932, 0.864], [0.068, 0.568, 0.136], [0.182, 0.182, 0.364], [0.932, 0.432, 0.864], [0.318, 0.318, 0.636], [0.682, 0.682, 0.364], [0.568, 0.068, 0.136]]}, "structure_after_relaxing": {"cell_angstrom": [[5.5605, -0.0332, -0.0992], [-0.0265, 5.5649, 0.36], [-3.0248, -1.6806, 17.8516]], "symbols": ["Au", "Au", "Au", "Au", "Au", "Au", "Au", "Au", "Ag", "Au", "Ag", "Au", "Ag", "Au", "Ag", "Au", "Ag", "Ag", "Ag", "Ag", "Au", "Ag", "Au", "Ag", "Zn", "Zn", "Bi", "Zn", "Zn", "Zn", "Zn", "Zn"], "fractional_positions": [[0.58575, 0.38816, 0.09722], [0.64945, 0.30276, 0.39391], [0.80703, 0.35017, 0.62375], [0.45863, 0.37836, 0.87064], [0.17291, 0.83113, 0.3988], [0.10287, -0.08335, 0.10336], [0.95305, 0.86964, 0.87039], [0.3004, 0.84705, 0.62338], [0.7722, 0.41388, 0.25455], [0.3151, 0.55453, 0.2903], [0.63126, 0.11246, 0.74739], [0.62636, 0.61287, 0.74578], [0.40928, 1.03646, 0.25122], [0.90427, 0.91063, 0.252], [0.1266, 0.6118, 0.74793], [0.13073, 0.11155, 0.74703], [0.54572, 0.64445, 0.50839], [0.7098, 0.06983, -0.01467], [0.83584, 0.57888, -0.01384], [0.42093, 0.15078, 0.51235], [0.91294, 1.0172, 0.5078], [0.33873, 0.70738, -0.01265], [0.20598, 0.20328, -0.01891], [0.04478, 0.51867, 0.50776], [0.80999, 0.85155, 0.6358], [0.44557, 0.87298, 0.8566], [0.11131, 0.41995, 0.14194], [0.1219, 0.28886, 0.37957], [0.94434, 0.37334, 0.8579], [0.31237, 0.35327, 0.63808], [0.6828, 0.81029, 0.37382], [0.61082, -0.10848, 0.12285]]}, "additives_sites": "One ordered arrangement, the lowest that the learned potential PET-MAD found on relaxing candidates. It also gave the starting volume.", "run_times": ["search of arrangements with the learned potential PET-MAD (32 atoms): 137 s on 16 vCPUs (Intel Xeon).", "r²SCAN relaxation of the cell (32 atoms): 4,888 s on 16 vCPUs (Intel Xeon).", "r²SCAN relaxation of the cell, 2 runs (32 atoms): 3,476 to 4,860 s each on 60 vCPUs (AMD EPYC).", "r²SCAN bands in the DFT code (32 atoms): 294 s on 60 vCPUs (Intel Xeon)."]}